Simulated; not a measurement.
{"formula": "C9H6N2O", "space_group": "P-1", "property": "electric field gradients and quadrupole couplings", "method": {"name": "r²SCAN+rVV10", "program": "dft", "known_error": "In our tests on 74 crystals, 83 quadrupole couplings of various elements lay typically 10% from the measured ones, and within 25% four times in five, though small ones can be far off."}, "notes": ["The gradients are for atoms at rest. Vzz is the tensor's principal value of largest size. A coupling is the size of eQVzz/h, for the isotope's tabulated quadrupole moment Q (Stone, IAEA, INDC(NDS)-0833, 2021). A site's number counts its element's sites in the structure's order.", "Our tests had no ²H, and no ¹⁴N in a molecule. Where water or a CH₃, NH₃ or NH₄ group turns, a measured coupling is an average, and can be far smaller.", "The remaining notes are on the crystal's structure and ground state.", "In a crystal of molecules, the gap in r²SCAN+rVV10 was typically 35 to 45% narrower than by G₀W₀ in our tests."], "caution": "Some of these results are doubtful; see the notes after them.", "values": {"sites": {"C1": {"Vzz_1e21_V_per_m2": 4.31, "asymmetry": 0.82}, "C2": {"Vzz_1e21_V_per_m2": -3.73, "asymmetry": 0.1}, "C3": {"Vzz_1e21_V_per_m2": 4.23, "asymmetry": 0.78}, "C4": {"Vzz_1e21_V_per_m2": -3.48, "asymmetry": 0.16}, "C5": {"Vzz_1e21_V_per_m2": -3.73, "asymmetry": 0.08}, "C6": {"Vzz_1e21_V_per_m2": 2.0, "asymmetry": 0.38}, "C7": {"Vzz_1e21_V_per_m2": -3.77, "asymmetry": 0.06}, "C8": {"Vzz_1e21_V_per_m2": -1.51, "asymmetry": 0.67}, "C9": {"Vzz_1e21_V_per_m2": -3.47, "asymmetry": 0.2}, "C10": {"Vzz_1e21_V_per_m2": -1.48, "asymmetry": 0.65}, "C11": {"Vzz_1e21_V_per_m2": 3.65, "asymmetry": 0.1}, "C12": {"Vzz_1e21_V_per_m2": 2.06, "asymmetry": 0.39}, "C13": {"Vzz_1e21_V_per_m2": 3.26, "asymmetry": 0.36}, "C14": {"Vzz_1e21_V_per_m2": 3.26, "asymmetry": 0.33}, "C15": {"Vzz_1e21_V_per_m2": 2.57, "asymmetry": 0.04}, "C16": {"Vzz_1e21_V_per_m2": 3.74, "asymmetry": 0.13}, "C17": {"Vzz_1e21_V_per_m2": 2.76, "asymmetry": 0.1}, "C18": {"Vzz_1e21_V_per_m2": -3.69, "asymmetry": 0.12}, "H1": {"Vzz_1e21_V_per_m2": 2.71, "asymmetry": 0.08, "isotope": "2H", "quadrupole_coupling_size_MHz": 0.187, "highest_NQR_line_MHz": 0.144}, "H2": {"Vzz_1e21_V_per_m2": 2.61, "asymmetry": 0.08, "isotope": "2H", "quadrupole_coupling_size_MHz": 0.181, "highest_NQR_line_MHz": 0.139}, "H3": {"Vzz_1e21_V_per_m2": 2.55, "asymmetry": 0.07, "isotope": "2H", "quadrupole_coupling_size_MHz": 0.176, "highest_NQR_line_MHz": 0.136}, "H4": {"Vzz_1e21_V_per_m2": 2.53, "asymmetry": 0.08, "isotope": "2H", "quadrupole_coupling_size_MHz": 0.175, "highest_NQR_line_MHz": 0.135}, "H5": {"Vzz_1e21_V_per_m2": 2.82, "asymmetry": 0.1, "isotope": "2H", "quadrupole_coupling_size_MHz": 0.195, "highest_NQR_line_MHz": 0.151}, "H6": {"Vzz_1e21_V_per_m2": 2.79, "asymmetry": 0.1, "isotope": "2H", "quadrupole_coupling_size_MHz": 0.193, "highest_NQR_line_MHz": 0.15}, "H7": {"Vzz_1e21_V_per_m2": 2.79, "asymmetry": 0.05, "isotope": "2H", "quadrupole_coupling_size_MHz": 0.193, "highest_NQR_line_MHz": 0.147}, "H8": {"Vzz_1e21_V_per_m2": 2.83, "asymmetry": 0.06, "isotope": "2H", "quadrupole_coupling_size_MHz": 0.195, "highest_NQR_line_MHz": 0.149}, "H9": {"Vzz_1e21_V_per_m2": 2.82, "asymmetry": 0.06, "isotope": "2H", "quadrupole_coupling_size_MHz": 0.195, "highest_NQR_line_MHz": 0.149}, "H10": {"Vzz_1e21_V_per_m2": 2.78, "asymmetry": 0.05, "isotope": "2H", "quadrupole_coupling_size_MHz": 0.192, "highest_NQR_line_MHz": 0.146}, "H11": {"Vzz_1e21_V_per_m2": 2.9, "asymmetry": 0.06, "isotope": "2H", "quadrupole_coupling_size_MHz": 0.2, "highest_NQR_line_MHz": 0.153}, "H12": {"Vzz_1e21_V_per_m2": 2.84, "asymmetry": 0.06, "isotope": "2H", "quadrupole_coupling_size_MHz": 0.196, "highest_NQR_line_MHz": 0.15}, "O1": {"Vzz_1e21_V_per_m2": 17.9, "asymmetry": 0.71, "isotope": "17O", "quadrupole_coupling_size_MHz": 11.1, "highest_NQR_line_MHz": 3.08}, "O2": {"Vzz_1e21_V_per_m2": 18.0, "asymmetry": 0.71, "isotope": "17O", "quadrupole_coupling_size_MHz": 11.1, "highest_NQR_line_MHz": 3.09}, "N1": {"Vzz_1e21_V_per_m2": -7.57, "asymmetry": 0.22, "Vzz_axis": "towards a neighbouring C", "isotope": "14N", "quadrupole_coupling_size_MHz": 3.74, "highest_NQR_line_MHz": 3.02}, "N2": {"Vzz_1e21_V_per_m2": -7.65, "asymmetry": 0.22, "Vzz_axis": "towards a neighbouring C", "isotope": "14N", "quadrupole_coupling_size_MHz": 3.78, "highest_NQR_line_MHz": 3.05}, "N3": {"Vzz_1e21_V_per_m2": -8.54, "asymmetry": 0.19, "Vzz_axis": "towards a neighbouring C", "isotope": "14N", "quadrupole_coupling_size_MHz": 4.22, "highest_NQR_line_MHz": 3.36}, "N4": {"Vzz_1e21_V_per_m2": -8.48, "asymmetry": 0.2, "Vzz_axis": "towards a neighbouring C", "isotope": "14N", "quadrupole_coupling_size_MHz": 4.19, "highest_NQR_line_MHz": 3.35}}}, "structure": {"cell": {"a": 7.192, "b": 7.585, "c": 15.279, "alpha": 86.2, "beta": 86.23, "gamma": 66.61}, "sites": [["C", "2i", 0.0398, 0.1724, 0.2281], ["C", "2i", 0.1656, 0.792, 0.7965], ["C", "2i", 0.1554, 0.3287, 0.6824], ["C", "2i", 0.1725, 0.2949, 0.1022], ["C", "2i", 0.1846, 0.808, 0.5517], ["C", "2i", 0.1918, 0.1435, 0.0509], ["C", "2i", 0.2024, 0.5998, 0.1182], ["C", "2i", 0.2262, 0.4446, 0.0658], ["C", "2i", 0.2261, 0.4737, 0.548], ["C", "2i", 0.2326, 0.6405, 0.5042], ["C", "2i", 0.2695, 0.1397, 0.9648], ["C", "2i", 0.2763, 0.3077, 0.5021], ["C", "2i", 0.2878, 0.6394, 0.4146], ["C", "2i", 0.3019, 0.4392, 0.979], ["C", "2i", 0.3252, 0.2859, 0.9288], ["C", "2i", 0.3313, 0.3095, 0.4131], ["C", "2i", 0.3377, 0.4737, 0.369], ["C", "2i", 0.3568, 0.186, 0.702], ["H", "2i", 0.0379, 0.1882, 0.2984], ["H", "2i", 0.071, 0.3826, 0.7436], ["H", "2i", 0.0742, 0.2614, 0.6479], ["H", "2i", 0.1429, 0.0263, 0.2131], ["H", "2i", 0.1519, 0.0266, 0.0775], ["H", "2i", 0.2712, 0.178, 0.5342], ["H", "2i", 0.2887, 0.019, 0.9256], ["H", "2i", 0.2901, 0.7696, 0.3818], ["H", "2i", 0.342, 0.5556, 0.952], ["H", "2i", 0.3711, 0.1797, 0.3774], ["H", "2i", 0.3901, 0.279, 0.8625], ["H", "2i", 0.3811, 0.4719, 0.2997], ["O", "2i", 0.1049, 0.3138, 0.1875], ["O", "2i", 0.1673, 0.4916, 0.6344], ["N", "2i", 0.1461, 0.9446, 0.5909], ["N", "2i", 0.1806, 0.7272, 0.1613], ["N", "2i", 0.3283, 0.7589, 0.8167], ["N", "2i", 0.4825, 0.9228, 0.282]], "relaxed_in": "r²SCAN+rVV10", "starting_structure": "a measured one from the Crystallography Open Database"}, "ground_state": {"method": "r²SCAN+rVV10", "program": "dft", "energy_above_hull_meV_per_atom": 340, "magnetic_order": "none"}, "notes_on_the_results": {"notes": ["By Löwdin's projections, N2's p orbital along the axis of Vzz holds 1.49 electrons, and the two across it 1.13 each on average; N3's p orbital along the axis of Vzz holds 1.50 electrons, and the two across it 1.10 each on average; N4's p orbital along the axis of Vzz holds 1.50 electrons, and the two across it 1.10 each on average. These counts move charge from anions to cations, so they compare only between sites with like neighbours, and to about 0.03 electron. In our tests such counts followed large changes of a gradient, but not always those of about 10%.", "Where the asymmetry is near 1, Vzz's sign and axis say little.", "The remaining notes are on the crystal's structure and ground state.", "Its volume ends 9% smaller than in the measured structure from which it began. The calculation leaves out thermal and zero-point expansion."]}, "run_times": {"this_property": ["r²SCAN+rVV10 single point with electric field gradients (72 atoms, 60 k-points): 63 s on 16 vCPUs (Intel Xeon).", "r²SCAN+rVV10 single point (72 atoms, 60 k-points): 82 s on 16 vCPUs (Intel Xeon).", "Together these used 39 vCPU-minutes."]}}